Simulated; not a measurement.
{"formula": "CsPa2S5", "space_group": "Immm", "property": "Bader charges", "method": {"name": "r²SCAN+rVV10, with Bader's analysis of the density", "program": "our DFT code", "known_error": "In our tests on over 100 crystals, our DFT code's and VASP's mean charges of an element differed by 0.01 e in the median, and by about 0.3 e at most, in perchlorates, where our DFT code's match a calculation with all the electrons."}, "notes": ["Sites are numbered by element in the order of the structure's list, and are given only where an element's atoms differ by 0.05 e or more.", "A Bader charge is not an oxidation state: in a salt it's usually smaller, and in an alloy it also counts how the atoms share the space.", "Our own script averages the atoms' charges, and gives any maximum of the density on a bond between two like atoms of a non-metal or metalloid to those atoms.", "Electrons between the atoms, as in an electride, count as an atom's unless the density has a maximum there.", "The values leave out spin–orbit coupling.", "The remaining notes are on the crystal's structure and ground state.", "Few compounds of Pa have been made, so a missing competing phase is likelier than usual.", "A partly filled 5f shell has several states in r²SCAN, and a calculation can end in one that is up to 0.1 eV per atom above the lowest, with another gap and another ranking of the magnetic orders.", "r²SCAN puts the filled 5f levels of protactinium too high and the empty ones too low, which can close a gap, and then makes its magnetic order unreliable.", "r²SCAN+rVV10 can give a metal moments that are too large, or that the real one lacks, and can choose the wrong order."], "caution": "The crystal's structure or ground state is in some doubt; see the notes after the results.", "structure": {"cell": {"a": 4.182, "b": 6.923, "c": 14.336}, "sites": [["Cs", "2a", 0, 0, 0], ["Pa", "4j", 0.5, 0, 0.3149], ["S", "2d", 0.5, 0, 0.5], ["S", "8l", 0, 0.2525, 0.3389]], "relaxed_in": "r²SCAN+rVV10", "starting_structure": "a calculated one from the Alexandria database"}, "values": {"mean_charges_e": {"Cs": 0.8, "Pa": 2.3, "S": -1.08}, "charges_of_unlike_sites_e": {"S1": -1.01, "S2": -1.09}, "mean_basin_volumes_Å3": {"Cs": 33.0, "Pa": 19.1, "S": 27.3}}, "ground_state": {"method": "r²SCAN+rVV10", "program": "our DFT code", "energy_above_hull_meV_per_atom": 16, "magnetic_order": "ferromagnetic", "kind_of_order_is_decided_in_this_method": false}, "notes_on_the_results": {"notes": ["The remaining notes are on the crystal's structure and ground state.", "The crystal lies 16 meV per atom above another structure of this formula, one built by analogy with a form of CsPa₂Se₅, in space group I4/mcm.", "The ground state's moments on protactinium are the spins alone, without the orbital moments that spin–orbit coupling brings. The real moments on protactinium, and their order, may be quite different, or they may vanish.", "The magnetic order is undecided, since the lowest states are too close to rank with confidence.", "Spin–orbit coupling takes the ground state's density of states at the Fermi level from 0.28 to 0.70 per eV per atom. So large a change may come from a sharp peak, and is then unreliable."]}, "run_times": {"this_property": ["Our DFT code, r²SCAN+rVV10 single point with Bader charges (8 atoms, 576 k-points, spin-polarised): 72 s on 16 vCPUs (Intel Xeon)."]}}